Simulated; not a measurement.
{"formula": "Cs2NiH4", "space_group": "I4/mmm", "property": "spin–orbit splittings at the band edges", "method": {"name": "r²SCAN with spin–orbit coupling", "program": "dft", "known_error": "In our tests on 11 semiconductors with no atom heavier than tellurium, r²SCAN's split-off energies were typically 5% under the measured ones (in Carrier and Wei, arXiv:cond-mat/0403409), while its gaps are usually too narrow, and its spin splittings have had only one test against measurement (Sakano et al., arXiv:1205.3005)."}, "notes": ["The bands, and so the gap, were made self-consistent with spin–orbit coupling, with no atom moved.", "The crystal has an inversion, which with time reversal keeps every level twofold, so no band's spins are split.", "Coordinates of k are in the reciprocal axes of the conventional cell.", "The remaining notes are on the crystal's structure and ground state.", "The gap in r²SCAN is typically 20 to 30% too narrow, by our tests."], "values": {"r²SCAN_gap_without_the_coupling_eV": 1.37, "r²SCAN_gap_with_the_coupling_eV": 1.35, "valence_top_at": "zone-boundary point k = (0.5, 0.5, 0.5)", "conduction_bottom_at": "near k = (0, 0, 0.64)", "valence_spin_splitting_meV": 0, "valence_spin_splitting_coefficient_α_eV_Å": 0, "conduction_spin_splitting_meV": 0, "conduction_spin_splitting_coefficient_α_eV_Å": 0}, "structure": {"cell": {"a": 6.189, "c": 8.418}, "sites": [["Cs", "4d", 0, 0.5, 0.25], ["Ni", "2a", 0, 0, 0], ["H", "8h", 0.1743, 0.1743, 0]], "relaxed_in": "r²SCAN", "starting_structure": "a calculated one, made by putting other elements into a structure from the Materials Project or the Crystallography Open Database and relaxing it with the learned potential PET-OMat"}, "ground_state": {"method": "r²SCAN", "program": "dft", "energy_above_hull_meV_per_atom": 14, "magnetic_order": "none"}, "notes_on_the_results": {"notes": ["Without the coupling, neither edge is a threefold level that lies clear of the other bands, so no split-off energy is given."]}, "run_times": {"this_property": ["r²SCAN+SOC single point with band energies (7 atoms, 75 k-points, with a search for the band edges over many further k-points): 11 s on 16 vCPUs (Intel Xeon)."]}}